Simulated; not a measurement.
{"series": "Loss of an alkene from OiPr in Ge(OiPr)Z3, in the gas", "what_changes": "the ligand Z, which stays", "about": "These values are gathered from the members' own records, and the series may have further members that aren't given here. A pair of members is compared in the methods that have both. The methods disagree on it if two put it in opposite orders, each by more than any stated margin, and it's otherwise too close to tell if one is within that margin. Signs are counted likewise. A percentage is null where the mean size is within the margin. Agreement between methods doesn't show that they're right.", "quantities": [{"quantity": "the reaction's enthalpy at 298 K, in kJ/mol", "methods_and_checks": ["Single points, in Gaussian bases, on PBE0-D3(BJ) structures, with shared vibrational and spin–orbit terms. CCSD(T) is in a triple-zeta basis, with MP2's correction to quadruple zeta. A member may never have been made. The check that follows covers only the members that are marked as within it. On 16 measured enthalpies of reductive elimination (of H2, CH4, SiH4 or a halogen, mostly from groups 13 and 14), ωB97M-V is off by a mean of 11 kJ/mol (3.7%), and passes the marks that were set beforehand."], "members": [{"member": "GeH3(OiPr) (Z = H)", "ωB97M-V": 61.5, "PBE0-D3(BJ)": 69.4, "r²SCAN-D4": 65.3, "ωB97M(2)": 63.7, "CCSD(T)": 59.0}, {"member": "GeMe3(OiPr) (Z = Me)", "ωB97M-V": 61.8, "PBE0-D3(BJ)": 69.1, "r²SCAN-D4": 64.7, "ωB97M(2)": 63.6, "CCSD(T)": 59.5}, {"member": "GeCl3(OiPr) (Z = Cl)", "ωB97M-V": 67.6, "PBE0-D3(BJ)": 75.1, "r²SCAN-D4": 71.0, "ωB97M(2)": 71.0, "CCSD(T)": 66.3}, {"member": "Ge(OiPr)4 (Z = OiPr, isopropoxo)", "ωB97M-V": 65.1, "PBE0-D3(BJ)": 71.2, "r²SCAN-D4": 67.1, "ωB97M(2)": 66.6}], "agreement": {"margin": 4.0, "all methods": {"on_each_member's_sign": {"agree": 4, "disagree": 0}, "on_each_pair's_order": {"agree": 2, "disagree": 0, "too_close_to_tell": 4}}, "PBE0-D3(BJ) against ωB97M-V": {"on_each_member's_sign": {"agree": 4, "disagree": 0}, "on_each_pair's_order": {"agree": 2, "disagree": 0, "too_close_to_tell": 4}, "mean_difference": 7.2, "mean_absolute_difference_as_percent_of_the_mean_size": 11.3, "mean_absolute_difference_in_changes_between_members_as_percent_of_their_mean_size": null}, "r²SCAN-D4 against ωB97M-V": {"on_each_member's_sign": {"agree": 4, "disagree": 0}, "on_each_pair's_order": {"agree": 2, "disagree": 0, "too_close_to_tell": 4}, "mean_difference": 3.03, "mean_absolute_difference_as_percent_of_the_mean_size": 4.7, "mean_absolute_difference_in_changes_between_members_as_percent_of_their_mean_size": null}, "ωB97M(2) against ωB97M-V": {"on_each_member's_sign": {"agree": 4, "disagree": 0}, "on_each_pair's_order": {"agree": 2, "disagree": 0, "too_close_to_tell": 4}, "mean_difference": 2.23, "mean_absolute_difference_as_percent_of_the_mean_size": 3.5, "mean_absolute_difference_in_changes_between_members_as_percent_of_their_mean_size": null}, "CCSD(T) against ωB97M-V": {"on_each_member's_sign": {"agree": 3, "disagree": 0}, "on_each_pair's_order": {"agree": 2, "disagree": 0, "too_close_to_tell": 1}, "mean_difference": -2.03, "mean_absolute_difference_as_percent_of_the_mean_size": 3.2, "mean_absolute_difference_in_changes_between_members_as_percent_of_their_mean_size": 19.7}}}, {"quantity": "the saddle point's enthalpy over the separate reactants at 298 K, in kJ/mol", "methods_and_checks": ["Single points, in Gaussian bases, on PBE0-D3(BJ) structures, with shared vibrational and spin–orbit terms. CCSD(T) is in a triple-zeta basis, with MP2's correction to quadruple zeta. A member may never have been made. The check that follows covers only the members that are marked as within it. A check on 9 measured activation energies (of β-hydride elimination from alkyls of B, Al and Ga, and of the decay of SiH4, Si2H6 and GeH4) missed its marks, as only 5 gave a saddle in PBE0. With ωB97M-V added for such saddles, 9 of the same cases give one, and ωB97M-V is off by a mean of 10 kJ/mol (6.3%), and most on Si2H6, whose saddle lies under its products. Its changes between like molecules are 83% off, and too few are clear for a verdict."], "members": [{"member": "GeH3(OiPr) (Z = H)", "ωB97M-V": 255.1, "PBE0-D3(BJ)": 247.7, "r²SCAN-D4": 232.2, "ωB97M(2)": 255.9, "CCSD(T)": 259.4}, {"member": "GeMe3(OiPr) (Z = Me)", "ωB97M-V": 259.3, "PBE0-D3(BJ)": 252.7, "r²SCAN-D4": 238.9, "ωB97M(2)": 259.9, "CCSD(T)": 262.3}, {"member": "GeCl3(OiPr) (Z = Cl)", "ωB97M-V": 223.3, "PBE0-D3(BJ)": 217.2, "r²SCAN-D4": 201.6, "ωB97M(2)": 225.2, "CCSD(T)": 231.1}, {"member": "Ge(OiPr)4 (Z = OiPr, isopropoxo)", "ωB97M-V": 244.3, "PBE0-D3(BJ)": 237.5, "r²SCAN-D4": 222.5, "ωB97M(2)": 244.2}], "agreement": {"margin": 4.0, "all methods": {"on_each_member's_sign": {"agree": 4, "disagree": 0}, "on_each_pair's_order": {"agree": 5, "disagree": 0, "too_close_to_tell": 1}}, "PBE0-D3(BJ) against ωB97M-V": {"on_each_member's_sign": {"agree": 4, "disagree": 0}, "on_each_pair's_order": {"agree": 6, "disagree": 0}, "mean_difference": -6.73, "mean_absolute_difference_as_percent_of_the_mean_size": 2.7, "mean_absolute_difference_in_changes_between_members_as_percent_of_their_mean_size": 3.5}, "r²SCAN-D4 against ωB97M-V": {"on_each_member's_sign": {"agree": 4, "disagree": 0}, "on_each_pair's_order": {"agree": 6, "disagree": 0}, "mean_difference": -21.7, "mean_absolute_difference_as_percent_of_the_mean_size": 8.8, "mean_absolute_difference_in_changes_between_members_as_percent_of_their_mean_size": 6.4}, "ωB97M(2) against ωB97M-V": {"on_each_member's_sign": {"agree": 4, "disagree": 0}, "on_each_pair's_order": {"agree": 5, "disagree": 0, "too_close_to_tell": 1}, "mean_difference": 0.8, "mean_absolute_difference_as_percent_of_the_mean_size": 0.3, "mean_absolute_difference_in_changes_between_members_as_percent_of_their_mean_size": 5.2}, "CCSD(T) against ωB97M-V": {"on_each_member's_sign": {"agree": 3, "disagree": 0}, "on_each_pair's_order": {"agree": 2, "disagree": 0, "too_close_to_tell": 1}, "mean_difference": 5.03, "mean_absolute_difference_as_percent_of_the_mean_size": 2.0, "mean_absolute_difference_in_changes_between_members_as_percent_of_their_mean_size": 13.3}}}]}